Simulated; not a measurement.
{"formula": "Tl3CdMn2Cl9", "space_group": "P-3m1", "property": "refractive index and optical absorption", "method": {"name": "r²SCAN+U+rVV10 by independent particles, moved to HSE06's gap, without excitons, local fields, phonons or spin–orbit coupling", "program": "dft", "known_error": "We have no test on magnets, and in our tests on 54 other crystals with direct gaps over 1.2 eV, it missed the refractive index measured below the gap by 3% on average."}, "notes": ["In a magnet one shift for all transitions is crude, and those within an ion's own shell, which colour many such crystals, are missing. If p, d or f levels of Tl form a band edge, spin–orbit coupling mixes them, which can brighten a weak or forbidden transition, though not one that parity forbids, and can shrink the spread between polarisations.", "The onsets share the error of HSE06's gap. In our tests on 44 magnetic insulators of 3d metals, HSE06 missed the measured gap, mostly an edge of absorption, by 0.7 eV on average, and was usually too wide.", "The remaining notes are on the crystal's structure and ground state.", "In our tests on five chlorides and bromides, the gap in r²SCAN with a U was up to 1.5 eV too narrow.", "r²SCAN+U+rVV10 can choose the wrong magnetic order, or give one to a crystal that really has none."], "structure": {"cell": {"a": 7.129, "c": 8.734}, "sites": [["Tl", "1a", 0, 0, 0], ["Tl", "2d", "1/3", "2/3", 0.3359], ["Cd", "1b", 0, 0, 0.5], ["Mn", "2d", "1/3", "2/3", 0.839], ["Cl", "3e", 0.5, 0, 0], ["Cl", "6i", 0.1698, 0.8302, 0.6714]], "relaxed_in": "r²SCAN+U+rVV10 (U = 1.7 eV on Mn)", "starting_structure": "a calculated one from the Alexandria database"}, "values": {"refractive_index_at_long_wavelengths": 1.96, "electronic_permittivity": 3.84, "refractive_index_at_589_nm": 2.01, "birefringence_at_long_wavelengths": 0.0, "birefringence_at_589_nm": 0.0, "abbe_number": 28, "onset_of_direct_absorption_at_1_per_μm_eV": 4.57, "onset_above_band_gap_eV": 0.33, "onset_of_direct_absorption_at_10_per_μm_eV": 5.55, "direct_absorption_at_589_nm_per_μm": 0, "efficiency_of_an_ideal_solar_cell_0.5_μm_thick_by_direct_absorption_percent": 0.0}, "ground_state": {"method": "r²SCAN+U+rVV10", "program": "dft", "energy_above_hull_meV_per_atom": 30, "magnetic_order": "antiferromagnetic"}, "notes_on_the_results": {"notes": ["Every transition is moved up by 0.74 eV, which makes the least direct gap 4.27 eV, as in HSE06. The band gap in HSE06 is 4.24 eV, and without phonons nothing is absorbed between the two.", "The transition across r²SCAN+U+rVV10's least direct gap, at Γ, is weak: its Kane energy 2|p|²/m is 0.38 eV, as a mean over polarisations (0.56 across c and 0.00 along c). That is summed over the 2 transitions within about 0.03 eV of the lowest. The first transition at that point whose mean Kane energy is 1 eV or more lies 1.25 eV higher.", "Direct absorption that is under 1 per μm, but can still matter in a thick piece, begins at the least direct gap of 4.27 eV.", "Some polarisation reaches 1 per μm at 4.50 eV, and at 4.91 eV all of them do, a spread of 0.41 eV. By axis, it is first reached at 4.50 eV across c and 4.91 eV along c.", "Up to 11 eV, the mean ε₂, smoothed by 0.1 eV, has a peak of 7.5 at 6.9 eV."]}, "run_times": {"this_property": ["HSE06 single point with band energies (15 atoms, 18 k-points, bands at 2 k-points, spin-polarised): 64 s on 16 vCPUs (Intel Xeon).", "r²SCAN+U+rVV10 single point with independent-particle optics (15 atoms, 135 k-points, 156 bands, k·p interpolation between the k-points, spin-polarised): 1.8 min on 16 vCPUs (Intel Xeon).", "r²SCAN+U+rVV10 single point with independent-particle optics (15 atoms, 135 k-points, 1 k-point for the optics, 45 empty bands, spin-polarised): 75 s on 16 vCPUs (Intel Xeon).", "Together these used 65 vCPU-minutes."]}}